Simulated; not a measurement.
{"formula": "TaV2Mn3", "space_group": "P4/mmm", "property": "plasma frequency and Fermi velocity", "method": {"name": "r²SCAN", "program": "The DFT code and BoltzTraP2 26.3.1", "known_error": "In our tests on 28 metals, its plasma frequencies missed the measured ones by 13% in the median and were mostly too high, most of all in the magnets Fe and FeSn, at 1.7 and 2.6 times the measured."}, "notes": ["BoltzTraP2 interpolated the bands from 155 irreducible k-points. The sums over the Fermi surface are at 300 K, without spin–orbit coupling. The plasma frequency is Drude's, unscreened. All electrons are taken to have one mean free path λ, which isn't calculated. Correlations that make electrons heavier are left out.", "These are the figures of the magnetic order that is given, and can change much with that order.", "The remaining notes are on the crystal's structure and ground state.", "r²SCAN can give a metal moments that are too large, or that the real one lacks, and can choose the wrong order.", "r²SCAN's large moments on V made several metals' volumes over 5% too large in our tests."], "structure": {"cell": {"a": 2.955, "c": 9.58}, "sites": [["Ta", "1a", 0, 0, 0], ["V", "2g", 0, 0, 0.3415], ["Mn", "1d", 0.5, 0.5, 0.5], ["Mn", "2h", 0.5, 0.5, 0.1905]], "relaxed_in": "r²SCAN", "starting_structure": "a calculated one from the Alexandria database"}, "values": {"plasma_frequency_eV": 2.47, "rms_fermi_velocity_1e5_m_per_s": 2.87, "resistivity_times_mean_free_path_1e-16_ohm_m2": 24.5, "lowest_plasma_frequency_eV": 1.26, "highest_plasma_frequency_eV": 2.89, "resistivity_times_mean_free_path_along_best_axis_1e-16_ohm_m2": 18.0, "resistivity_times_mean_free_path_along_worst_axis_1e-16_ohm_m2": 91.4}, "ground_state": {"method": "r²SCAN", "program": "dft", "energy_above_hull_meV_per_atom": 40, "magnetic_order": "antiferromagnetic"}, "notes_on_the_results": {"notes": ["The plasma frequency is 2.89 eV in the ab plane and 1.26 along c, with a root mean square of 2.47. On their own k-mesh, these sums have 0.40 states per eV and atom at the Fermi level.", "The resistivity times λ is 18.0 × 10⁻¹⁶ Ω m² in the ab plane and 91.4 along c, with a harmonic mean of 24.5."]}, "run_times": {"this_property": ["r²SCAN single point with band energies, 3 runs (12 atoms, 512 k-points, spin-polarised): from 19 s (bands at 63 k-points) to 46 s (bands at 320 k-points) on 16 vCPUs (AMD EPYC), summing to 86 s.", "BoltzTraP2, band interpolation and Boltzmann transport, 2 runs (12 atoms, 24 bands): 5 s (63 irreducible k-points) and 5 s (155 irreducible k-points) on 4 vCPUs (AMD EPYC).", "Together these used 24 vCPU-minutes."]}}